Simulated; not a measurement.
{"formula": "YbPtSb", "space_group": "F-43m", "property": "a calculation that gave no result", "of": {"calculation": "the Raman spectrum"}, "method": {"name": "the Raman spectrum, for the crystal as relaxed in r²SCAN", "program": "dft"}, "notes": ["The remaining notes are on the crystal's structure and ground state.", "r²SCAN binds trivalent Yb too weakly, by about 0.6 eV for each Yb atom beyond its usual error, and divalent YbCl₂ by 0.4, in our tests against measurement. It also puts Yb's filled 4f levels too high, which narrows the gap of a compound of divalent Yb or closes it.", "r²SCAN can give a metal moments that are too large, or that the real one lacks, and can choose the wrong order."], "caution": "The crystal's structure or ground state is in some doubt; see the notes after the results.", "structure": {"cell": {"a": 6.568}, "sites": [["Yb", "4a", 0, 0, 0], ["Pt", "4c", 0.25, 0.25, 0.25], ["Sb", "4b", 0.5, 0.5, 0.5]], "relaxed_in": "r²SCAN", "starting_structure": "a calculated one from the Materials Project"}, "ground_state": {"method": "r²SCAN", "program": "dft", "energy_above_hull_meV_per_atom": 5, "magnetic_order": "antiferromagnetic", "kind_of_order_is_decided_in_this_method": false}, "notes_on_the_results": {"notes": ["The electrons, or their response, did not reach self-consistency.", "The remaining notes are on the crystal's structure and ground state.", "The crystal lies 5 meV per atom above another structure of this formula, one built by analogy with a form of CaPtSb, in space group Pnma.", "The magnetic order is undecided, since the states that were compared may fill their orbitals differently."]}, "run_times": {"this_calculation": ["r²SCAN finite-difference Γ-point phonons with their ground state, with its SCF unconverged, 2 runs (6 atoms, 784 k-points, spin-polarised): 35 to 38 min each on 16 vCPUs (Intel Xeon)."]}}